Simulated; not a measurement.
{"formula": "La4Rh3Pd", "space_group": "Pmm2", "property": "plasma frequency and Fermi velocity", "method": {"name": "r²SCAN", "program": "The DFT code and BoltzTraP2 26.3.1", "known_error": "In our tests on 28 metals, its plasma frequencies missed the measured ones by 13% in the median and were mostly too high, most of all in the magnets Fe and FeSn, at 1.7 and 2.6 times the measured."}, "notes": ["BoltzTraP2 interpolated the bands from 198 irreducible k-points. The sums over the Fermi surface are at 300 K, without spin–orbit coupling. The plasma frequency is Drude's, unscreened. All electrons are taken to have one mean free path λ, which isn't calculated. Correlations that make electrons heavier are left out."], "structure": {"cell": {"a": 3.998, "b": 4.278, "c": 11.244}, "sites": [["La", "1a", 0, 0, 0], ["La", "1b", 0, 0.5, 0.2832], ["La", "1c", 0.5, 0, 0.5024], ["La", "1d", 0.5, 0.5, 0.7697], ["Rh", "1a", 0, 0, 0.7369], ["Rh", "1b", 0, 0.5, 0.5491], ["Rh", "1c", 0.5, 0, 0.2315], ["Pd", "1d", 0.5, 0.5, 0.0576]], "relaxed_in": "r²SCAN", "starting_structure": "a calculated one from the Alexandria database"}, "values": {"plasma_frequency_eV": 3.72, "rms_fermi_velocity_1e5_m_per_s": 5.73, "resistivity_times_mean_free_path_1e-16_ohm_m2": 20.9, "lowest_plasma_frequency_eV": 3.58, "highest_plasma_frequency_eV": 3.93, "resistivity_times_mean_free_path_along_best_axis_1e-16_ohm_m2": 18.9, "resistivity_times_mean_free_path_along_worst_axis_1e-16_ohm_m2": 22.5}, "ground_state": {"method": "r²SCAN", "program": "dft", "energy_above_hull_meV_per_atom": 23, "magnetic_order": "none"}, "notes_on_the_results": {"notes": ["The plasma frequency is 3.93 eV along a, 3.63 along b and 3.58 along c, with a root mean square of 3.72. On their own k-mesh, these sums have 0.39 states per eV and atom at the Fermi level.", "The resistivity times λ is 18.9 × 10⁻¹⁶ Ω m² along a, 21.7 along b and 22.5 along c, with a harmonic mean of 20.9."]}, "run_times": {"this_property": ["r²SCAN single point with band energies (8 atoms, 240 k-points, bands at 80 k-points): 49 s on 4 vCPUs (AMD EPYC).", "r²SCAN single point with band energies, 2 runs (8 atoms, 240 k-points): 18 s (bands at 198 k-points) and 24 s (bands at 320 k-points) on 16 vCPUs (AMD EPYC).", "BoltzTraP2, band interpolation and Boltzmann transport, 2 runs (8 atoms, 8 bands): 4 s (80 irreducible k-points) and 4 s (198 irreducible k-points) on 4 vCPUs (AMD EPYC).", "Together these used 15 vCPU-minutes."]}}